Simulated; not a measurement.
{"material": "amorphous B₀.₆Dy₀.₄O₀.₉₁N₀.₃₉ on 4H-SiC", "family": "amorphous insulators on GaN and silicon carbide", "design": {"channel": "4H-SiC", "host": "B", "guest": "Dy", "share": 0.4, "nitrogen": 0.3}, "what": "one periodic stack of amorphous B₀.₆Dy₀.₄O₀.₉₁N₀.₃₉ and 4H-SiC(0001), with two interfaces", "formula": "Dy20B30C120H24N22O54Si120", "method": "Quenched from the melt with the learned potential PET-MAD, and partly relaxed in r²SCAN (our DFT code) with the channel's inner planes held. The barriers use this stack's line-up, HSE06 edges for the channel, and dielectric-dependent PBE0 edges for the vibrating glass. The channel is two mirrored halves, whose backs are capped with hydrogen and face each other across a gap.", "check_against_measurements": {"summary": "Barriers for holes were compared with 18 photoemission values from three groups, mostly of simple oxides on GaN. A change of insulator within one group's values was 0.63 eV off, against 1.03 eV for predicting no change, but among the metal oxides alone it was hardly better than predicting no change. Barriers for electrons failed the same check (1.6 eV off, no better than no change), and oxynitrides, the interface's own dipole and the other properties are unchecked.", "properties": {"barrier for holes": {"bar": "missed, with an error in a change of 0.63 eV, where 0.5 was allowed and predicting no change gives 1.03", "least_change_taken_as_resolved": "0.65 eV"}}, "failed": {"barrier for electrons": "an error in a change of 1.63 eV, against a bar of 0.50 and 1.60 for predicting no change"}}, "known_limit": "Against 12 measured cases on GaN and SiC, ten of this method's conduction edges were within about 0.8 eV, as often high as low. MgO's was about 3 eV too low, and that of an oxide of Al and Ti 1.5 eV too high. So a change in the barrier for electrons between insulators was no better than predicting none. Where our DFT code holds a lanthanide's 4f shell in the core, it uses pslibrary's PAW files with an added f projector. That projector was set by agreement with VASP, so a repeat in VASP isn't wholly independent.", "caveats": ["The learned potential treated Dy as Y. DFT has Dy with its 4f shell in the core, so the edges leave out any 4f levels.", "By our own rule, a cell is partly crystallised if its cations' strongest Bragg peak is over half a perfect crystal's. Glassy ones have 0.15 to 0.4 of it, and some lie between.", "The hybrid's gaps of these glasses can miss those of real films by about 2 eV either way. Silica's is 9.9 eV against a measured 8.9 (Afanas'ev and Stesmans, 2000), and MgO's barriers on GaN are 2.3 eV for holes and 0.1 for electrons, against a measured 1.2 and 2.8 (Supardan and colleagues, 2019)."], "quench_ps": 13.8, "partly_crystallised": false, "strongest_bragg_peak_of_the_cations": 0.167, "barriers_ev": {"electrons": 1.497, "holes": 1.266}, "r2scan_gap_at_one_k_point_ev": 2.68, "largest_force_left_ev_angstrom": 0.1, "structure_from_learned_potential": {"lattice_angstrom": [[9.228, 5.328, 0.0], [-9.228, 5.328, 0.0], [0.0, 0.0, 44.938]], "sites_fractional": [["Si", 0.0028, 0.4985, 0.6103], ["Si", 0.1675, 0.8386, 0.6089], ["Si", 0.0022, 0.0056, 0.6098], ["Si", 0.1718, 0.3358, 0.6077], ["Si", 0.3356, 0.6696, 0.6116], ["Si", 0.3332, 0.1732, 0.6088], ["Si", 0.4969, 0.4991, 0.6113], ["Si", 0.6722, 0.8432, 0.6126], ["Si", 0.5036, 0.0066, 0.6078], ["Si", 0.6618, 0.3323, 0.6073], ["Si", 0.8454, 0.6743, 0.6115], ["Si", 0.8298, 0.1759, 0.6107], ["C", 0.1677, 0.6673, 0.597], ["C", 0.3359, 0.006, 0.596], ["C", 0.1678, 0.169, 0.5945], ["C", 0.3364, 0.5059, 0.5956], ["C", 0.5016, 0.8361, 0.5972], ["C", 0.4989, 0.3379, 0.5948], ["C", 0.6699, 0.67, 0.6002], ["C", 0.834, 0.0078, 0.5971], ["C", 0.6675, 0.1697, 0.5936], ["C", 0.8356, 0.5014, 0.5973], ["C", 0.0011, 0.8386, 0.5947], ["C", 0.002, 0.334, 0.5963], ["Si", 0.1666, 0.666, 0.5543], ["Si", 0.3336, 0.0014, 0.5536], ["Si", 0.1666, 0.1665, 0.5531], ["Si", 0.3342, 0.5015, 0.5537], ["Si", 0.5003, 0.8333, 0.5543], ["Si", 0.4993, 0.3342, 0.5533], ["Si", 0.6673, 0.6674, 0.5553], ["Si", 0.833, 0.0015, 0.5545], ["Si", 0.6671, 0.1667, 0.5527], ["Si", 0.8343, 0.5009, 0.5542], ["Si", 0.9997, 0.8341, 0.5536], ["Si", 0.9999, 0.3329, 0.5537], ["C", 0.1667, 0.5, 0.5399], ["C", 0.3333, 0.8333, 0.5399], ["C", 0.1667, 1.0, 0.5399], ["C", 0.3333, 0.3333, 0.5399], ["C", 0.5, 0.6667, 0.5399], ["C", 0.5, 0.1667, 0.5399], ["C", 0.6667, 0.5, 0.5399], ["C", 0.8333, 0.8333, 0.5399], ["C", 0.6667, 1.0, 0.5399], ["C", 0.8333, 0.3333, 0.5399], ["C", 0.0, 0.6667, 0.5399], ["C", 0.0, 0.1667, 0.5399], ["Si", 0.1667, 0.5, 0.4978], ["Si", 0.3333, 0.8333, 0.4978], ["Si", 0.1667, 1.0, 0.4978], ["Si", 0.3333, 0.3333, 0.4978], ["Si", 0.5, 0.6667, 0.4978], ["Si", 0.5, 0.1667, 0.4978], ["Si", 0.6667, 0.5, 0.4978], ["Si", 0.8333, 0.8333, 0.4978], ["Si", 0.6667, 1.0, 0.4978], ["Si", 0.8333, 0.3333, 0.4978], ["Si", 0.0, 0.6667, 0.4978], ["Si", 0.0, 0.1667, 0.4978], ["C", 0.1667, 0.6667, 0.4837], ["C", 0.3333, 0.0, 0.4837], ["C", 0.1667, 0.1667, 0.4837], ["C", 0.3333, 0.5, 0.4837], ["C", 0.5, 0.8333, 0.4837], ["C", 0.5, 0.3333, 0.4837], ["C", 0.6667, 0.6667, 0.4837], ["C", 0.8333, 0.0, 0.4837], ["C", 0.6667, 0.1667, 0.4837], ["C", 0.8333, 0.5, 0.4837], ["C", 0.0, 0.8333, 0.4837], ["C", 0.0, 0.3333, 0.4837], ["Si", 0.1667, 0.6667, 0.4417], ["Si", 0.3333, 0.0, 0.4417], ["Si", 0.1667, 0.1667, 0.4417], ["Si", 0.3333, 0.5, 0.4417], ["Si", 0.5, 0.8333, 0.4417], ["Si", 0.5, 0.3333, 0.4417], ["Si", 0.6667, 0.6667, 0.4417], ["Si", 0.8333, 0.0, 0.4417], ["Si", 0.6667, 0.1667, 0.4417], ["Si", 0.8333, 0.5, 0.4417], ["Si", 0.0, 0.8333, 0.4417], ["Si", 0.0, 0.3333, 0.4417], ["C", 1.0, 0.5, 0.4278], ["C", 0.1667, 0.8333, 0.4278], ["C", 0.0, 0.0, 0.4278], ["C", 0.1667, 0.3333, 0.4278], ["C", 0.3333, 0.6667, 0.4278], ["C", 0.3333, 0.1667, 0.4278], ["C", 0.5, 0.5, 0.4278], ["C", 0.6667, 0.8333, 0.4278], ["C", 0.5, 1.0, 0.4278], ["C", 0.6667, 0.3333, 0.4278], ["C", 0.8333, 0.6667, 0.4278], ["C", 0.8333, 0.1667, 0.4278], ["Si", 1.0, 0.5, 0.3857], ["Si", 0.1667, 0.8333, 0.3857], ["Si", 0.0, 0.0, 0.3857], ["Si", 0.1667, 0.3333, 0.3857], ["Si", 0.3333, 0.6667, 0.3857], ["Si", 0.3333, 0.1667, 0.3857], ["Si", 0.5, 0.5, 0.3857], ["Si", 0.6667, 0.8333, 0.3857], ["Si", 0.5, 1.0, 0.3857], ["Si", 0.6667, 0.3333, 0.3857], ["Si", 0.8333, 0.6667, 0.3857], ["Si", 0.8333, 0.1667, 0.3857], ["C", 0.1667, 0.6667, 0.3717], ["C", 0.3333, 0.0, 0.3717], ["C", 0.1667, 0.1667, 0.3717], ["C", 0.3333, 0.5, 0.3717], ["C", 0.5, 0.8333, 0.3717], ["C", 0.5, 0.3333, 0.3717], ["C", 0.6667, 0.6667, 0.3717], ["C", 0.8333, 0.0, 0.3717], ["C", 0.6667, 0.1667, 0.3717], ["C", 0.8333, 0.5, 0.3717], ["C", 0.0, 0.8333, 0.3717], ["C", 0.0, 0.3333, 0.3717], ["H", 0.1667, 0.6667, 0.3479], ["H", 0.3333, 0.0, 0.3479], ["H", 0.1667, 0.1667, 0.3479], ["H", 0.3333, 0.5, 0.3479], ["H", 0.5, 0.8333, 0.3479], ["H", 0.5, 0.3333, 0.3479], ["H", 0.6667, 0.6667, 0.3479], ["H", 0.8333, 0.0, 0.3479], ["H", 0.6667, 0.1667, 0.3479], ["H", 0.8333, 0.5, 0.3479], ["H", 0.0, 0.8333, 0.3479], ["H", 0.0, 0.3333, 0.3479], ["Si", 0.9952, 0.4971, 0.003], ["Si", 0.1658, 0.8304, 0.9981], ["Si", 0.9934, 0.9924, 0.9971], ["Si", 0.1624, 0.3324, 0.9986], ["Si", 0.3373, 0.6675, 0.0037], ["Si", 0.3273, 0.1735, 0.9969], ["Si", 0.4984, 0.5066, 0.0002], ["Si", 0.6624, 0.8307, 0.0007], ["Si", 0.5027, 0.0077, 0.0019], ["Si", 0.6747, 0.3322, 0.002], ["Si", 0.8267, 0.6609, 0.9991], ["Si", 0.8336, 0.163, 0.999], ["C", 0.1666, 0.6651, 0.0136], ["C", 0.3309, 0.0037, 0.0121], ["C", 0.1603, 0.1639, 0.0127], ["C", 0.3308, 0.4973, 0.015], ["C", 0.5007, 0.8384, 0.0149], ["C", 0.5024, 0.3363, 0.0113], ["C", 0.6647, 0.6669, 0.0147], ["C", 0.8306, 0.996, 0.0132], ["C", 0.6696, 0.1662, 0.0157], ["C", 0.832, 0.5006, 0.0155], ["C", 0.9979, 0.8286, 0.0122], ["C", 0.9976, 0.3313, 0.0141], ["Si", 0.1664, 0.6667, 0.0563], ["Si", 0.3321, 0.0012, 0.0553], ["Si", 0.1652, 0.1656, 0.0551], ["Si", 0.3326, 0.4986, 0.0566], ["Si", 0.5009, 0.8349, 0.0568], ["Si", 0.5, 0.3338, 0.0553], ["Si", 0.6667, 0.6669, 0.0563], ["Si", 0.8332, 0.9993, 0.0555], ["Si", 0.6676, 0.1665, 0.0569], ["Si", 0.8328, 0.5003, 0.0569], ["Si", 0.9998, 0.8329, 0.055], ["Si", 0.9997, 0.3323, 0.0561], ["C", 0.1667, 0.5, 0.0699], ["C", 0.3333, 0.8333, 0.0699], ["C", 0.1667, 1.0, 0.0699], ["C", 0.3333, 0.3333, 0.0699], ["C", 0.5, 0.6667, 0.0699], ["C", 0.5, 0.1667, 0.0699], ["C", 0.6667, 0.5, 0.0699], ["C", 0.8333, 0.8333, 0.0699], ["C", 0.6667, 1.0, 0.0699], ["C", 0.8333, 0.3333, 0.0699], ["C", 0.0, 0.6667, 0.0699], ["C", 0.0, 0.1667, 0.0699], ["Si", 0.1667, 0.5, 0.1121], ["Si", 0.3333, 0.8333, 0.1121], ["Si", 0.1667, 1.0, 0.1121], ["Si", 0.3333, 0.3333, 0.1121], ["Si", 0.5, 0.6667, 0.1121], ["Si", 0.5, 0.1667, 0.1121], ["Si", 0.6667, 0.5, 0.1121], ["Si", 0.8333, 0.8333, 0.1121], ["Si", 0.6667, 1.0, 0.1121], ["Si", 0.8333, 0.3333, 0.1121], ["Si", 0.0, 0.6667, 0.1121], ["Si", 0.0, 0.1667, 0.1121], ["C", 0.1667, 0.6667, 0.1261], ["C", 0.3333, 0.0, 0.1261], ["C", 0.1667, 0.1667, 0.1261], ["C", 0.3333, 0.5, 0.1261], ["C", 0.5, 0.8333, 0.1261], ["C", 0.5, 0.3333, 0.1261], ["C", 0.6667, 0.6667, 0.1261], ["C", 0.8333, 0.0, 0.1261], ["C", 0.6667, 0.1667, 0.1261], ["C", 0.8333, 0.5, 0.1261], ["C", 0.0, 0.8333, 0.1261], ["C", 0.0, 0.3333, 0.1261], ["Si", 0.1667, 0.6667, 0.1681], ["Si", 0.3333, 0.0, 0.1681], ["Si", 0.1667, 0.1667, 0.1681], ["Si", 0.3333, 0.5, 0.1681], ["Si", 0.5, 0.8333, 0.1681], ["Si", 0.5, 0.3333, 0.1681], ["Si", 0.6667, 0.6667, 0.1681], ["Si", 0.8333, 0.0, 0.1681], ["Si", 0.6667, 0.1667, 0.1681], ["Si", 0.8333, 0.5, 0.1681], ["Si", 0.0, 0.8333, 0.1681], ["Si", 0.0, 0.3333, 0.1681], ["C", 1.0, 0.5, 0.182], ["C", 0.1667, 0.8333, 0.182], ["C", 0.0, 0.0, 0.182], ["C", 0.1667, 0.3333, 0.182], ["C", 0.3333, 0.6667, 0.182], ["C", 0.3333, 0.1667, 0.182], ["C", 0.5, 0.5, 0.182], ["C", 0.6667, 0.8333, 0.182], ["C", 0.5, 1.0, 0.182], ["C", 0.6667, 0.3333, 0.182], ["C", 0.8333, 0.6667, 0.182], ["C", 0.8333, 0.1667, 0.182], ["Si", 1.0, 0.5, 0.2241], ["Si", 0.1667, 0.8333, 0.2241], ["Si", 0.0, 0.0, 0.2241], ["Si", 0.1667, 0.3333, 0.2241], ["Si", 0.3333, 0.6667, 0.2241], ["Si", 0.3333, 0.1667, 0.2241], ["Si", 0.5, 0.5, 0.2241], ["Si", 0.6667, 0.8333, 0.2241], ["Si", 0.5, 1.0, 0.2241], ["Si", 0.6667, 0.3333, 0.2241], ["Si", 0.8333, 0.6667, 0.2241], ["Si", 0.8333, 0.1667, 0.2241], ["C", 0.1667, 0.6667, 0.2382], ["C", 0.3333, 0.0, 0.2382], ["C", 0.1667, 0.1667, 0.2382], ["C", 0.3333, 0.5, 0.2382], ["C", 0.5, 0.8333, 0.2382], ["C", 0.5, 0.3333, 0.2382], ["C", 0.6667, 0.6667, 0.2382], ["C", 0.8333, 0.0, 0.2382], ["C", 0.6667, 0.1667, 0.2382], ["C", 0.8333, 0.5, 0.2382], ["C", 0.0, 0.8333, 0.2382], ["C", 0.0, 0.3333, 0.2382], ["H", 0.1667, 0.6667, 0.262], ["H", 0.3333, 0.0, 0.262], ["H", 0.1667, 0.1667, 0.262], ["H", 0.3333, 0.5, 0.262], ["H", 0.5, 0.8333, 0.262], ["H", 0.5, 0.3333, 0.262], ["H", 0.6667, 0.6667, 0.262], ["H", 0.8333, 0.0, 0.262], ["H", 0.6667, 0.1667, 0.262], ["H", 0.8333, 0.5, 0.262], ["H", 0.0, 0.8333, 0.262], ["H", 0.0, 0.3333, 0.262], ["O", 0.3962, 0.9451, 0.7622], ["Dy", 0.5013, 0.8555, 0.6786], ["O", 0.4851, 0.8164, 0.8733], ["O", 0.8412, 0.1902, 0.8665], ["B", 0.8783, 0.3545, 0.6628], ["B", 0.9019, 0.3134, 0.8495], ["Dy", 0.8011, 0.5745, 0.8632], ["N", 0.0695, 0.8084, 0.7738], ["B", 0.1657, 0.9446, 0.7763], ["N", 0.2289, 0.0517, 0.8892], ["N", 0.1141, 0.0876, 0.7121], ["B", 0.6351, 0.842, 0.7298], ["O", 0.6514, 0.7148, 0.8531], ["Dy", 0.4846, 0.4843, 0.7263], ["O", 0.8866, 0.6883, 0.6473], ["O", 0.0857, 0.3834, 0.7713], ["Dy", 0.1961, 0.4902, 0.682], ["B", 0.9328, 0.5236, 0.7062], ["B", 0.0975, 0.6657, 0.8622], ["Dy", 0.8404, 0.8075, 0.7786], ["O", 0.6037, 0.3895, 0.7074], ["N", 0.7034, 0.3185, 0.9635], ["O", 0.5197, 0.0408, 0.9648], ["N", 0.0496, 0.3748, 0.8381], ["N", 0.8174, 0.381, 0.8375], ["O", 0.9843, 0.0469, 0.7615], ["O", 0.523, 0.0306, 0.6449], ["O", 0.3669, 0.6736, 0.9674], ["Dy", 0.2022, 0.757, 0.7383], ["B", 0.593, 0.8011, 0.7897], ["O", 0.8176, 0.4596, 0.7711], ["O", 0.5344, 0.1975, 0.7558], ["N", 0.8881, 0.6095, 0.725], ["O", 0.5916, 0.1936, 0.8117], ["N", 0.8028, 0.2043, 0.6505], ["N", 0.1586, 0.7054, 0.8361], ["O", 0.2996, 0.3268, 0.6895], ["B", 0.4352, 0.7723, 0.9023], ["N", 0.1036, 0.4345, 0.8928], ["O", 0.0495, 0.2637, 0.6957], ["N", 0.2783, 0.0841, 0.7722], ["N", 0.0385, 0.809, 0.6916], ["Dy", 0.7249, 0.955, 0.861], ["N", 0.569, 0.666, 0.8006], ["B", 0.9377, 0.7552, 0.7141], ["O", 0.2335, 0.2323, 0.8068], ["Dy", 0.6351, 0.0655, 0.7706], ["B", 0.9884, 0.4699, 0.8978], ["B", 0.2936, 0.2245, 0.7815], ["N", 0.4719, 0.6772, 0.9193], ["Dy", 0.572, 0.4005, 0.9358], ["N", 0.0104, 0.6083, 0.8864], ["O", 0.0053, 0.0172, 0.6457], ["O", 0.6852, 0.5744, 0.9037], ["Dy", 0.3667, 0.7167, 0.8278], ["O", 0.2412, 0.6303, 0.7761], ["O", 0.1739, 0.2124, 0.9171], ["O", 0.459, 0.4607, 0.6475], ["Dy", 0.944, 0.199, 0.9205], ["Dy", 0.804, 0.8033, 0.9317], ["O", 0.6345, 0.2973, 0.6425], ["O", 0.682, 0.8716, 0.6489], ["O", 0.6913, 0.5762, 0.7575], ["O", 0.0014, 0.4668, 0.6479], ["B", 0.919, 0.8517, 0.8376], ["O", 0.5517, 0.176, 0.9227], ["Dy", 0.022, 0.1974, 0.8019], ["B", 0.0992, 0.9576, 0.8783], ["Dy", 0.588, 0.383, 0.7913], ["B", 0.8515, 0.398, 0.9488], ["B", 0.327, 0.3314, 0.6558], ["O", 0.8321, 0.1593, 0.9632], ["N", 0.8779, 0.3865, 0.919], ["O", 0.6952, 0.9684, 0.7123], ["O", 0.2987, 0.5171, 0.8542], ["O", 0.8973, 0.9566, 0.8236], ["N", 0.319, 0.1968, 0.9584], ["Dy", 0.4771, 0.5414, 0.8818], ["B", 0.6031, 0.1733, 0.9497], ["O", 0.7979, 0.6354, 0.9634], ["O", 0.2738, 0.5092, 0.7332], ["O", 0.811, 0.2008, 0.8024], ["N", 0.1608, 0.8432, 0.6458], ["O", 0.9692, 0.9694, 0.9612], ["Dy", 0.8763, 0.0452, 0.6776], ["B", 0.152, 0.4398, 0.8619], ["O", 0.3292, 0.7988, 0.913], ["O", 0.5711, 0.8954, 0.8088], ["O", 0.632, 0.7998, 0.9637], ["O", 0.5488, 0.7158, 0.714], ["B", 0.6344, 0.1749, 0.6565], ["N", 0.1634, 0.3338, 0.9603], ["B", 0.7335, 0.2563, 0.8184], ["O", 0.3925, 0.346, 0.7661], ["B", 0.2049, 0.5012, 0.7596], ["O", 0.9045, 0.8523, 0.7293], ["O", 0.1984, 0.3395, 0.6441], ["O", 0.3409, 0.8783, 0.7023], ["B", 0.2224, 0.251, 0.9478], ["O", 0.8756, 0.7232, 0.8227], ["O", 0.9772, 0.4916, 0.966], ["B", 0.671, 0.3251, 0.6957], ["B", 0.4055, 0.0788, 0.7618], ["Dy", 0.1874, 0.5833, 0.9358], ["O", 0.1781, 0.8185, 0.962], ["Dy", 0.3212, 0.9877, 0.931], ["B", 0.2727, 0.1969, 0.8992], ["O", 0.4951, 0.5358, 0.9629], ["N", 0.6564, 0.8618, 0.7614], ["O", 0.0759, 0.5656, 0.7071], ["O", 0.3411, 0.6683, 0.6487], ["B", 0.7972, 0.5422, 0.7503], ["B", 0.4911, 0.6737, 0.9522], ["B", 0.0096, 0.0071, 0.7344], ["Dy", 0.0125, 0.519, 0.8015], ["B", 0.025, 0.7731, 0.6609], ["O", 0.4064, 0.3163, 0.8965], ["B", 0.152, 0.2247, 0.7011], ["B", 0.6042, 0.6273, 0.8279], ["N", 0.9697, 0.8631, 0.8679], ["Dy", 0.2556, 0.0095, 0.6815], ["O", 0.5987, 0.1775, 0.6871], ["O", 0.586, 0.4901, 0.8344], ["O", 0.3246, 0.1971, 0.646], ["O", 0.8059, 0.9726, 0.9048], ["N", 0.8313, 0.3982, 0.6894]]}, "structure_after_r2scan": {"lattice_angstrom": [[9.228, 5.328, 0.0], [-9.228, 5.328, 0.0], [0.0, 0.0, 44.938]], "sites_fractional": [["Si", 0.0022, 0.4965, 0.6102], ["Si", 0.166, 0.8356, 0.6091], ["Si", 0.0013, 0.0031, 0.6097], ["Si", 0.1709, 0.3336, 0.6077], ["Si", 0.3355, 0.6682, 0.6115], ["Si", 0.3323, 0.1707, 0.6088], ["Si", 0.4957, 0.4965, 0.6115], ["Si", 0.6714, 0.8413, 0.6126], ["Si", 0.5026, 0.0044, 0.6075], ["Si", 0.6608, 0.3298, 0.6075], ["Si", 0.8436, 0.671, 0.6113], ["Si", 0.8295, 0.1733, 0.6103], ["C", 0.1672, 0.6655, 0.597], ["C", 0.3348, 0.0036, 0.596], ["C", 0.167, 0.167, 0.5944], ["C", 0.3357, 0.504, 0.5956], ["C", 0.5012, 0.8345, 0.5969], ["C", 0.4987, 0.336, 0.5949], ["C", 0.6686, 0.6678, 0.6003], ["C", 0.8335, 0.0054, 0.5968], ["C", 0.6667, 0.1679, 0.5935], ["C", 0.8344, 0.4987, 0.5972], ["C", 0.0, 0.8363, 0.5947], ["C", 0.0017, 0.3325, 0.596], ["Si", 0.1665, 0.6656, 0.5543], ["Si", 0.3333, 0.001, 0.5537], ["Si", 0.1665, 0.1662, 0.5532], ["Si", 0.3342, 0.5012, 0.5539], ["Si", 0.5002, 0.833, 0.5543], ["Si", 0.4993, 0.3339, 0.5534], ["Si", 0.6669, 0.6668, 0.5554], ["Si", 0.833, 0.0011, 0.5544], ["Si", 0.667, 0.1664, 0.5527], ["Si", 0.834, 0.5001, 0.5543], ["Si", 0.9995, 0.8338, 0.5537], ["Si", 0.0, 0.3326, 0.5537], ["C", 0.1667, 0.5, 0.5399], ["C", 0.3333, 0.8333, 0.5399], ["C", 0.1667, 1.0, 0.5399], ["C", 0.3333, 0.3333, 0.5399], ["C", 0.5, 0.6667, 0.5399], ["C", 0.5, 0.1667, 0.5399], ["C", 0.6667, 0.5, 0.5399], ["C", 0.8333, 0.8333, 0.5399], ["C", 0.6667, 1.0, 0.5399], ["C", 0.8333, 0.3333, 0.5399], ["C", 0.0, 0.6667, 0.5399], ["C", 0.0, 0.1667, 0.5399], ["Si", 0.1667, 0.5, 0.4978], ["Si", 0.3333, 0.8333, 0.4978], ["Si", 0.1667, 1.0, 0.4978], ["Si", 0.3333, 0.3333, 0.4978], ["Si", 0.5, 0.6667, 0.4978], ["Si", 0.5, 0.1667, 0.4978], ["Si", 0.6667, 0.5, 0.4978], ["Si", 0.8333, 0.8333, 0.4978], ["Si", 0.6667, 1.0, 0.4978], ["Si", 0.8333, 0.3333, 0.4978], ["Si", 0.0, 0.6667, 0.4978], ["Si", 0.0, 0.1667, 0.4978], ["C", 0.1667, 0.6667, 0.4837], ["C", 0.3333, 0.0, 0.4837], ["C", 0.1667, 0.1667, 0.4837], ["C", 0.3333, 0.5, 0.4837], ["C", 0.5, 0.8333, 0.4837], ["C", 0.5, 0.3333, 0.4837], ["C", 0.6667, 0.6667, 0.4837], ["C", 0.8333, 0.0, 0.4837], ["C", 0.6667, 0.1667, 0.4837], ["C", 0.8333, 0.5, 0.4837], ["C", 0.0, 0.8333, 0.4837], ["C", 0.0, 0.3333, 0.4837], ["Si", 0.1667, 0.6667, 0.4417], ["Si", 0.3333, 0.0, 0.4417], ["Si", 0.1667, 0.1667, 0.4417], ["Si", 0.3333, 0.5, 0.4417], ["Si", 0.5, 0.8333, 0.4417], ["Si", 0.5, 0.3333, 0.4417], ["Si", 0.6667, 0.6667, 0.4417], ["Si", 0.8333, 0.0, 0.4417], ["Si", 0.6667, 0.1667, 0.4417], ["Si", 0.8333, 0.5, 0.4417], ["Si", 0.0, 0.8333, 0.4417], ["Si", 0.0, 0.3333, 0.4417], ["C", 1.0, 0.5, 0.4278], ["C", 0.1667, 0.8333, 0.4278], ["C", 0.0, 0.0, 0.4278], ["C", 0.1667, 0.3333, 0.4278], ["C", 0.3333, 0.6667, 0.4278], ["C", 0.3333, 0.1667, 0.4278], ["C", 0.5, 0.5, 0.4278], ["C", 0.6667, 0.8333, 0.4278], ["C", 0.5, 1.0, 0.4278], ["C", 0.6667, 0.3333, 0.4278], ["C", 0.8333, 0.6667, 0.4278], ["C", 0.8333, 0.1667, 0.4278], ["Si", 1.0, 0.5, 0.3857], ["Si", 0.1667, 0.8333, 0.3857], ["Si", 0.0, 0.0, 0.3857], ["Si", 0.1667, 0.3333, 0.3857], ["Si", 0.3333, 0.6667, 0.3857], ["Si", 0.3333, 0.1667, 0.3857], ["Si", 0.5, 0.5, 0.3857], ["Si", 0.6667, 0.8333, 0.3857], ["Si", 0.5, 1.0, 0.3857], ["Si", 0.6667, 0.3333, 0.3857], ["Si", 0.8333, 0.6667, 0.3857], ["Si", 0.8333, 0.1667, 0.3857], ["C", 0.1667, 0.6667, 0.3717], ["C", 0.3333, 0.0, 0.3717], ["C", 0.1667, 0.1667, 0.3717], ["C", 0.3333, 0.5, 0.3717], ["C", 0.5, 0.8333, 0.3717], ["C", 0.5, 0.3333, 0.3717], ["C", 0.6667, 0.6667, 0.3717], ["C", 0.8333, 0.0, 0.3717], ["C", 0.6667, 0.1667, 0.3717], ["C", 0.8333, 0.5, 0.3717], ["C", 0.0, 0.8333, 0.3717], ["C", 0.0, 0.3333, 0.3717], ["H", 0.1667, 0.6667, 0.3479], ["H", 0.3333, 0.0, 0.3479], ["H", 0.1667, 0.1667, 0.3479], ["H", 0.3333, 0.5, 0.3479], ["H", 0.5, 0.8333, 0.3479], ["H", 0.5, 0.3333, 0.3479], ["H", 0.6667, 0.6667, 0.3479], ["H", 0.8333, 0.0, 0.3479], ["H", 0.6667, 0.1667, 0.3479], ["H", 0.8333, 0.5, 0.3479], ["H", 0.0, 0.8333, 0.3479], ["H", 0.0, 0.3333, 0.3479], ["Si", 0.9959, 0.4967, 0.0031], ["Si", 0.1669, 0.8292, 0.9979], ["Si", 0.9931, 0.991, 0.9971], ["Si", 0.1629, 0.3309, 0.9986], ["Si", 0.3371, 0.6661, 0.0032], ["Si", 0.3278, 0.1715, 0.9969], ["Si", 0.4989, 0.5058, 0.0004], ["Si", 0.6625, 0.8298, 0.0009], ["Si", 0.5029, 0.0065, 0.0019], ["Si", 0.6757, 0.3314, 0.0019], ["Si", 0.8269, 0.6593, 0.9993], ["Si", 0.8336, 0.1618, 0.9989], ["C", 0.1672, 0.6643, 0.0136], ["C", 0.3314, 0.0023, 0.0122], ["C", 0.1606, 0.1625, 0.0128], ["C", 0.3311, 0.4966, 0.015], ["C", 0.5002, 0.8372, 0.0147], ["C", 0.503, 0.3354, 0.0112], ["C", 0.6653, 0.6664, 0.015], ["C", 0.831, 0.9954, 0.0132], ["C", 0.6697, 0.165, 0.0157], ["C", 0.8328, 0.4997, 0.0157], ["C", 0.9987, 0.8277, 0.0121], ["C", 0.9981, 0.3307, 0.014], ["Si", 0.1666, 0.6664, 0.0562], ["Si", 0.332, 0.0008, 0.0552], ["Si", 0.165, 0.1651, 0.055], ["Si", 0.3325, 0.4985, 0.0564], ["Si", 0.5007, 0.8347, 0.0566], ["Si", 0.5003, 0.3338, 0.0552], ["Si", 0.6668, 0.6668, 0.0563], ["Si", 0.8331, 0.9991, 0.0555], ["Si", 0.6677, 0.1663, 0.0567], ["Si", 0.8329, 0.5001, 0.0569], ["Si", 0.9999, 0.8326, 0.0549], ["Si", 0.9997, 0.332, 0.0559], ["C", 0.1667, 0.5, 0.0699], ["C", 0.3333, 0.8333, 0.0699], ["C", 0.1667, 1.0, 0.0699], ["C", 0.3333, 0.3333, 0.0699], ["C", 0.5, 0.6667, 0.0699], ["C", 0.5, 0.1667, 0.0699], ["C", 0.6667, 0.5, 0.0699], ["C", 0.8333, 0.8333, 0.0699], ["C", 0.6667, 1.0, 0.0699], ["C", 0.8333, 0.3333, 0.0699], ["C", 0.0, 0.6667, 0.0699], ["C", 0.0, 0.1667, 0.0699], ["Si", 0.1667, 0.5, 0.1121], ["Si", 0.3333, 0.8333, 0.1121], ["Si", 0.1667, 1.0, 0.1121], ["Si", 0.3333, 0.3333, 0.1121], ["Si", 0.5, 0.6667, 0.1121], ["Si", 0.5, 0.1667, 0.1121], ["Si", 0.6667, 0.5, 0.1121], ["Si", 0.8333, 0.8333, 0.1121], ["Si", 0.6667, 1.0, 0.1121], ["Si", 0.8333, 0.3333, 0.1121], ["Si", 0.0, 0.6667, 0.1121], ["Si", 0.0, 0.1667, 0.1121], ["C", 0.1667, 0.6667, 0.1261], ["C", 0.3333, 0.0, 0.1261], ["C", 0.1667, 0.1667, 0.1261], ["C", 0.3333, 0.5, 0.1261], ["C", 0.5, 0.8333, 0.1261], ["C", 0.5, 0.3333, 0.1261], ["C", 0.6667, 0.6667, 0.1261], ["C", 0.8333, 0.0, 0.1261], ["C", 0.6667, 0.1667, 0.1261], ["C", 0.8333, 0.5, 0.1261], ["C", 0.0, 0.8333, 0.1261], ["C", 0.0, 0.3333, 0.1261], ["Si", 0.1667, 0.6667, 0.1681], ["Si", 0.3333, 0.0, 0.1681], ["Si", 0.1667, 0.1667, 0.1681], ["Si", 0.3333, 0.5, 0.1681], ["Si", 0.5, 0.8333, 0.1681], ["Si", 0.5, 0.3333, 0.1681], ["Si", 0.6667, 0.6667, 0.1681], ["Si", 0.8333, 0.0, 0.1681], ["Si", 0.6667, 0.1667, 0.1681], ["Si", 0.8333, 0.5, 0.1681], ["Si", 0.0, 0.8333, 0.1681], ["Si", 0.0, 0.3333, 0.1681], ["C", 1.0, 0.5, 0.182], ["C", 0.1667, 0.8333, 0.182], ["C", 0.0, 0.0, 0.182], ["C", 0.1667, 0.3333, 0.182], ["C", 0.3333, 0.6667, 0.182], ["C", 0.3333, 0.1667, 0.182], ["C", 0.5, 0.5, 0.182], ["C", 0.6667, 0.8333, 0.182], ["C", 0.5, 1.0, 0.182], ["C", 0.6667, 0.3333, 0.182], ["C", 0.8333, 0.6667, 0.182], ["C", 0.8333, 0.1667, 0.182], ["Si", 1.0, 0.5, 0.2241], ["Si", 0.1667, 0.8333, 0.2241], ["Si", 0.0, 0.0, 0.2241], ["Si", 0.1667, 0.3333, 0.2241], ["Si", 0.3333, 0.6667, 0.2241], ["Si", 0.3333, 0.1667, 0.2241], ["Si", 0.5, 0.5, 0.2241], ["Si", 0.6667, 0.8333, 0.2241], ["Si", 0.5, 1.0, 0.2241], ["Si", 0.6667, 0.3333, 0.2241], ["Si", 0.8333, 0.6667, 0.2241], ["Si", 0.8333, 0.1667, 0.2241], ["C", 0.1667, 0.6667, 0.2382], ["C", 0.3333, 0.0, 0.2382], ["C", 0.1667, 0.1667, 0.2382], ["C", 0.3333, 0.5, 0.2382], ["C", 0.5, 0.8333, 0.2382], ["C", 0.5, 0.3333, 0.2382], ["C", 0.6667, 0.6667, 0.2382], ["C", 0.8333, 0.0, 0.2382], ["C", 0.6667, 0.1667, 0.2382], ["C", 0.8333, 0.5, 0.2382], ["C", 0.0, 0.8333, 0.2382], ["C", 0.0, 0.3333, 0.2382], ["H", 0.1667, 0.6667, 0.262], ["H", 0.3333, 0.0, 0.262], ["H", 0.1667, 0.1667, 0.262], ["H", 0.3333, 0.5, 0.262], ["H", 0.5, 0.8333, 0.262], ["H", 0.5, 0.3333, 0.262], ["H", 0.6667, 0.6667, 0.262], ["H", 0.8333, 0.0, 0.262], ["H", 0.6667, 0.1667, 0.262], ["H", 0.8333, 0.5, 0.262], ["H", 0.0, 0.8333, 0.262], ["H", 0.0, 0.3333, 0.262], ["O", 0.4006, 0.9372, 0.7624], ["Dy", 0.5019, 0.8579, 0.6788], ["O", 0.4874, 0.8008, 0.8726], ["O", 0.8435, 0.1808, 0.8673], ["B", 0.8803, 0.3497, 0.6625], ["B", 0.9061, 0.3026, 0.8501], ["Dy", 0.8084, 0.5722, 0.8633], ["N", 0.072, 0.8033, 0.7726], ["B", 0.1677, 0.9396, 0.7743], ["N", 0.2382, 0.0531, 0.889], ["N", 0.1029, 0.0813, 0.7115], ["B", 0.634, 0.8355, 0.7296], ["O", 0.668, 0.7094, 0.8539], ["Dy", 0.4884, 0.4805, 0.7246], ["O", 0.884, 0.6817, 0.6469], ["O", 0.0889, 0.372, 0.7708], ["Dy", 0.1991, 0.4902, 0.6817], ["B", 0.9329, 0.518, 0.7059], ["B", 0.1007, 0.6571, 0.8621], ["Dy", 0.8395, 0.7975, 0.7784], ["O", 0.6039, 0.3805, 0.7067], ["N", 0.7072, 0.3184, 0.9634], ["O", 0.5208, 0.0413, 0.9649], ["N", 0.052, 0.3594, 0.8382], ["N", 0.8216, 0.3725, 0.839], ["O", 0.9823, 0.0365, 0.7615], ["O", 0.523, 0.0269, 0.6445], ["O", 0.3646, 0.6691, 0.9668], ["Dy", 0.2069, 0.7491, 0.7391], ["B", 0.5963, 0.7941, 0.7899], ["O", 0.8179, 0.4553, 0.7713], ["O", 0.54, 0.1896, 0.7554], ["N", 0.8854, 0.6013, 0.7245], ["O", 0.597, 0.1915, 0.8114], ["N", 0.8041, 0.2012, 0.6497], ["N", 0.1551, 0.6889, 0.8353], ["O", 0.2965, 0.319, 0.6895], ["B", 0.4404, 0.7661, 0.9021], ["N", 0.1076, 0.4279, 0.8923], ["O", 0.0481, 0.2631, 0.6948], ["N", 0.2817, 0.0781, 0.7689], ["N", 0.0321, 0.8025, 0.6911], ["Dy", 0.7278, 0.9462, 0.8607], ["N", 0.5802, 0.6629, 0.8013], ["B", 0.9329, 0.7466, 0.7138], ["O", 0.2385, 0.2241, 0.8042], ["Dy", 0.6395, 0.0592, 0.7711], ["B", 0.9914, 0.4621, 0.8974], ["B", 0.2962, 0.2167, 0.7784], ["N", 0.4798, 0.6755, 0.9195], ["Dy", 0.5745, 0.4007, 0.9362], ["N", 0.0166, 0.6035, 0.8869], ["O", 0.0037, 0.0135, 0.6455], ["O", 0.6904, 0.5704, 0.9039], ["Dy", 0.3654, 0.7071, 0.8268], ["O", 0.2431, 0.6185, 0.7766], ["O", 0.1737, 0.2062, 0.9173], ["O", 0.4567, 0.4566, 0.6477], ["Dy", 0.9474, 0.1924, 0.9207], ["Dy", 0.799, 0.7975, 0.9324], ["O", 0.6338, 0.2928, 0.6427], ["O", 0.6812, 0.8707, 0.6488], ["O", 0.6884, 0.5667, 0.7567], ["O", 0.0027, 0.4642, 0.6478], ["B", 0.9265, 0.8456, 0.8366], ["O", 0.5575, 0.1759, 0.9225], ["Dy", 0.0249, 0.186, 0.8018], ["B", 0.11, 0.9588, 0.8771], ["Dy", 0.5854, 0.3762, 0.7908], ["B", 0.8558, 0.398, 0.949], ["B", 0.3244, 0.326, 0.6558], ["O", 0.8308, 0.1566, 0.963], ["N", 0.8874, 0.3849, 0.9197], ["O", 0.6954, 0.9636, 0.7126], ["O", 0.3024, 0.51, 0.8533], ["O", 0.8992, 0.9485, 0.823], ["N", 0.3197, 0.1935, 0.9585], ["Dy", 0.483, 0.5405, 0.8812], ["B", 0.6083, 0.1736, 0.9497], ["O", 0.7958, 0.6303, 0.9638], ["O", 0.2743, 0.5053, 0.7325], ["O", 0.8188, 0.203, 0.802], ["N", 0.1587, 0.838, 0.6459], ["O", 0.9673, 0.9665, 0.9612], ["Dy", 0.8756, 0.0419, 0.6776], ["B", 0.1557, 0.4312, 0.8615], ["O", 0.3379, 0.7983, 0.9126], ["O", 0.5739, 0.8887, 0.809], ["O", 0.6318, 0.7982, 0.9641], ["O", 0.5471, 0.7116, 0.7131], ["B", 0.6351, 0.1704, 0.6562], ["N", 0.1632, 0.329, 0.9603], ["B", 0.7375, 0.2533, 0.8188], ["O", 0.3958, 0.3399, 0.7636], ["B", 0.2069, 0.4916, 0.7593], ["O", 0.8984, 0.8428, 0.7291], ["O", 0.1964, 0.3352, 0.6441], ["O", 0.3369, 0.8761, 0.7025], ["B", 0.2223, 0.2463, 0.9478], ["O", 0.8799, 0.7159, 0.822], ["O", 0.9799, 0.4945, 0.9661], ["B", 0.6732, 0.317, 0.6956], ["B", 0.4101, 0.0709, 0.7605], ["Dy", 0.1844, 0.5846, 0.9351], ["O", 0.1822, 0.8178, 0.9618], ["Dy", 0.3281, 0.9864, 0.9307], ["B", 0.2762, 0.1956, 0.8996], ["O", 0.4957, 0.5338, 0.9632], ["N", 0.6533, 0.8513, 0.7612], ["O", 0.0762, 0.5608, 0.7072], ["O", 0.3429, 0.6685, 0.6486], ["B", 0.7962, 0.5347, 0.7499], ["B", 0.491, 0.6701, 0.9524], ["B", 0.0021, 0.9971, 0.7338], ["Dy", 0.0103, 0.4993, 0.8014], ["B", 0.0216, 0.7666, 0.6607], ["O", 0.4086, 0.3179, 0.8977], ["B", 0.1473, 0.2207, 0.7007], ["B", 0.615, 0.6229, 0.8284], ["N", 0.9832, 0.8619, 0.8662], ["Dy", 0.248, 0.0029, 0.6815], ["O", 0.6023, 0.1691, 0.687], ["O", 0.5906, 0.4833, 0.8347], ["O", 0.3227, 0.1922, 0.6459], ["O", 0.8085, 0.9661, 0.9044], ["N", 0.833, 0.3915, 0.6893]]}, "definitions": "The barrier for holes is the channel's valence edge less the insulator's, and that for electrons is the insulator's conduction edge less the channel's. By our own rule, the glass's valence edge passes over one filled level for every 20 anions, which in oxides usually puts it 0.2 to 0.7 eV under the highest, and with nitrogen can put it further. Its conduction edge passes over up to as many empty levels that are spread over fewer than ten atoms.", "run_times": ["r²SCAN and HSE06 on the channel's crystal in our DFT code (8 atoms): 8 s on 16 vCPUs (Intel Xeon).", "melt, quench and vibrations of the glass with PET-MAD, 6 runs (120 atoms): 1,393 to 1,706 s each on 4 vCPUs (Intel Xeon).", "r²SCAN relaxation of the glass in our DFT code, 6 runs (120 atoms): 277 to 941 s each on 16 vCPUs (Intel Xeon).", "levels of the glass in our DFT code, once with HSE06 and twice with dielectric-dependent PBE0, 6 runs (120 atoms): 308 to 363 s each on 16 vCPUs (Intel Xeon).", "melt and quench of the insulator on the channel with PET-MAD, 10 runs (294 atoms): 1,207 to 2,501 s each on 16 vCPUs (AMD EPYC).", "r²SCAN relaxation of the stack in our DFT code, 10 runs (390 atoms): 227 to 602 s each on 16 vCPUs (Intel Xeon)."]}